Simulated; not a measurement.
{"formula": "La2NiAu3Ga4", "space_group": "P-4m2", "property": "optical response and colour of a metal", "method": {"name": "r²SCAN", "program": "dft", "known_error": "In our tests on 21 metals, its reflectance near 633 nm missed the measured one by 4 percentage points in the median, but by 19 to 28 in copper, TiN and AuAl₂, and in an earlier test by 38 in VN."}, "notes": ["The spectrum is that of independent particles, without local fields or spin–orbit coupling. The free electrons' damping isn't calculated, but taken as 0.1 eV. The transitions between bands are smeared by 0.1 eV, and their lifetimes, which would smooth peaks and dips, are left out.", "A reflectance is a flat surface's at normal incidence, and the colour is that of its mirror reflection in daylight. They and ε are means over polarisations. The film is free-standing and has that mean ε, and the sunlight is AM1.5G. The sphere is far smaller than the wavelength, and a value for a range is a mean over photon energy. The dip is the lowest clear local minimum from 390 to 750 nm, and its place is only rough.", "r²SCAN puts the filled d bands of Au too high, so any transitions from them begin too low, in a true metal by some tenths of an eV. r²SCAN misplaces the f levels of La, so the transitions from or to them are unreliable.", "The lowest plasmon is taken as the first energy at which ε₁ rises through zero with an ε₂ under 2, or under 5 if that zero is sharp. The strongest peak of energy loss can lie far higher. Over 8 eV ε₁ often grazes zero, so the plasmon can be many eV wide, and another zero could have counted. Its energy hasn't been tested against measurement."], "structure": {"cell": {"a": 4.382, "c": 10.453}, "sites": [["La", "2g", 0, 0.5, 0.2453], ["Ni", "1a", 0, 0, 0], ["Au", "1b", 0.5, 0.5, 0], ["Au", "2g", 0, 0.5, 0.6357], ["Ga", "1c", 0.5, 0.5, 0.5], ["Ga", "1d", 0, 0, 0.5], ["Ga", "2g", 0, 0.5, 0.8809]], "relaxed_in": "r²SCAN", "starting_structure": "a calculated one from the Alexandria database"}, "values": {"unscreened_plasma_energy_of_free_electrons_eV": 4.22, "least_unscreened_plasma_energy_over_polarisations_eV": 2.63, "polarisation_of_plasmon_and_onset": "across c", "lowest_plasmon_eV": 13.07, "interband_onset_eV": null, "reflectance_percent": {"450 nm": 47, "550 nm": 58, "633 nm": 56, "650 nm": 56}, "permittivity_at_633_nm": {"ε1": -3.9, "ε2": 18}, "dip_in_reflectance": {"wavelength_nm": 420, "reflectance_percent": 40}, "interband_ε2": {"0.5 eV": 91, "0.75 eV": 43, "1 eV": 31, "1.25 eV": 21, "1.5 eV": 19, "2 eV": 18, "3 eV": 9.4, "5 eV": 7.5}, "plasmonic_quality_−ε1/ε2_at_633_nm": 0.21, "colour_CIELAB": {"L*": 80, "a*": -4, "b*": 9, "C*": 10}, "sunlight_absorbed_by_an_opaque_piece_percent": 38, "daylight_through_a_10_nm_film_percent": 29, "width_of_hyperbolic_range_eV": 0.0, "absorption_of_a_small_sphere_in_water_um2_per_um3": {"400 to 700 nm": 22, "700 to 1350 nm": 6.2}, "mean_interband_ε2_from_800_to_2500_nm": 35}, "ground_state": {"method": "r²SCAN", "program": "dft", "energy_above_hull_meV_per_atom": 39, "magnetic_order": "none"}, "notes_on_the_results": {"notes": ["The free electrons' plasma energy is 4.22 eV (4.8 across c and 2.6 along c). The plasmon is given for light polarised across c, where the crystal conducts best. That polarisation's ε₁ first rises through zero at 2.95 eV, but with an ε₂ of 8.5 that is too damped to count as a plasmon. The lowest zero that is sharp, or has little loss, is the plasmon at 13.07 eV.", "For light polarised across c, the ε₂ of the transitions between bands is already over 1 at 0.3 eV, the lowest energy that is looked at, so no onset is given. A clear window, in which it stays under 1 just above the plasmon, is looked for only where the plasmon lies under 5 eV.", "At 633 nm, by axis, ε is −5.2 + 21i across c and −1.3 + 12i along c. Depending on the polarisation, it reflects 60% across c and 48% along c, a contrast of 12 points.", "Between 0.5 and 5 eV, a small sphere of it in water absorbs with its most prominent peak at 2.83 eV, where its cross-section for each volume is 34 μm² per μm³ and ε is −1.9 + 7.9i for the polarisation that absorbs most. By 5 eV that cross-section has risen further, to 63. The sphere's plasmon needs ε₁ near −3.5 and a small ε₂.", "From 3.91 eV to 4.41 eV, ε₁ is negative for one polarisation and positive for another, and that is the widest of several such stretches. But to count as hyperbolic it has to be larger in size than ε₂ in both, and no such range is 0.05 eV wide. Within that stretch it comes nearest at 4.24 eV, where ε is −0.84 + 8.3i across c and 0.32 + 9.3i along c."]}, "run_times": {"this_property": ["r²SCAN single point with independent-particle optics (10 atoms, 294 k-points, 147-point k-mesh for the optics, 165 bands, k·p interpolation between the k-points): 1.9 min on 4 vCPUs (AMD EPYC)."]}}